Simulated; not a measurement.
{"material": "amorphous Si₀.₈Nb₀.₂O₂.₁ on 4H-SiC", "family": "amorphous insulators on GaN and silicon carbide", "design": {"channel": "4H-SiC", "host": "Si", "guest": "Nb", "share": 0.2, "nitrogen": 0}, "what": "band alignment of amorphous Si₀.₈Nb₀.₂O₂.₁ on 4H-SiC(0001)", "method": "The line-up is the mean of 10 stacks in r²SCAN, and the insulator's edges are the median of 6 vibrating cells in dielectric-dependent PBE0. All were quenched with the learned potential PET-MAD. The channel's edges are HSE06's, with spin–orbit coupling. The code is our DFT code, but for the channel's lattice and spin–orbit shift and the permittivity, which are VASP's. The interfaces are abrupt, with no interlayer. A stack has a gap if r²SCAN gives it over 0.3 eV at its one k-point. The others are averaged in, and the barriers are unsound if they are the majority. The optical permittivity is from r²SCAN in VASP.", "check_against_measurements": {"summary": "Barriers for holes were compared with 18 photoemission values from three groups, mostly of simple oxides on GaN. A change of insulator within one group's values was 0.63 eV off, against 1.03 eV for predicting no change, but among the metal oxides alone it was hardly better than predicting no change. Barriers for electrons failed the same check (1.6 eV off, no better than no change), and oxynitrides, the interface's own dipole and the other properties are unchecked.", "properties": {"barrier for holes": {"bar": "missed, with an error in a change of 0.63 eV, where 0.5 was allowed and predicting no change gives 1.03", "least_change_taken_as_resolved": "0.65 eV"}}, "failed": {"barrier for electrons": "an error in a change of 1.63 eV, against a bar of 0.50 and 1.60 for predicting no change"}}, "known_limit": "Against 12 measured cases on GaN and SiC, ten of this method's conduction edges were within about 0.8 eV, as often high as low. MgO's was about 3 eV too low, and that of an oxide of Al and Ti 1.5 eV too high. So a change in the barrier for electrons between insulators was no better than predicting none.", "caveats": ["By our own rule, a cell is partly crystallised if its cations' strongest Bragg peak is over half a perfect crystal's. Glassy ones have 0.15 to 0.4 of it, and some lie between.", "The hybrid's gaps of these glasses can miss those of real films by about 2 eV either way. Silica's is 9.9 eV against a measured 8.9 (Afanas'ev and Stesmans, 2000), and MgO's barriers on GaN are 2.3 eV for holes and 0.1 for electrons, against a measured 1.2 and 2.8 (Supardan and colleagues, 2019)."], "against_photoemission": "This very pair wasn't compared. In the check's SiO₂ on 4H-SiC, the insulator's conduction edge over the channel's valence edge is 0.13 eV above one group's measured value, and the barrier for holes is 0.88 eV above one group's measured value. This design may miss by another amount.", "percent_of_stacks_with_a_gap": 100.0, "channel_gap_ev": 3.137, "values": {"electron_barrier_ev": 1.278, "hole_barrier_ev": 3.111, "insulator_gap_ev": 7.526, "density_g_cm3": 2.675, "optical_permittivity": 2.501}, "standard_errors_of_sampling": {"electron_barrier_ev": 0.136, "hole_barrier_ev": 0.153, "insulator_gap_ev": 0.162, "density_g_cm3": 0.024, "optical_permittivity": 0.014}, "partly_crystallised_but_counted_with_the_rest": {"stacks": "0 of 10", "cells_of_the_glass": "0 of 6"}, "definitions": "The barrier for holes is the channel's valence edge less the insulator's, and that for electrons is the insulator's conduction edge less the channel's. By our own rule, the glass's valence edge passes over one filled level for every 20 anions, which in oxides usually puts it 0.2 to 0.7 eV under the highest, and with nitrogen can put it further. Its conduction edge passes over up to as many empty levels that are spread over fewer than ten atoms.", "run_times": ["r²SCAN and HSE06 on the channel's crystal in our DFT code (8 atoms): 8 s on 16 vCPUs (Intel Xeon).", "melt, quench and vibrations of the glass with PET-MAD, 6 runs (124 atoms): 2,899 to 3,081 s each on 4 vCPUs (AMD EPYC).", "r²SCAN relaxation of the glass in our DFT code, 6 runs (124 atoms): 140 to 520 s each on 16 vCPUs (AMD EPYC, Intel Xeon).", "levels of the glass in our DFT code, once with HSE06 and twice with dielectric-dependent PBE0, 6 runs (124 atoms): 265 to 949 s each on 16 vCPUs (AMD EPYC, Intel Xeon).", "melt and quench of the insulator on the channel with PET-MAD, 10 runs (273 atoms): 760 to 2,359 s each on 16 vCPUs (AMD EPYC, Intel Xeon).", "r²SCAN relaxation of the stack in our DFT code, 10 runs (369 atoms): 163 to 709 s each on 16 vCPUs (AMD EPYC, Intel Xeon)."]}